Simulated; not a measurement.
{"formula": "CsScSn2Cl8", "space_group": "P-3", "property": "electric field gradients and quadrupole couplings", "method": {"name": "r²SCAN+rVV10", "program": "dft", "known_error": "In our tests on 74 crystals, 83 quadrupole couplings of various elements lay typically 10% from the measured ones, and within 25% four times in five, though small ones can be far off."}, "notes": ["The gradients are for atoms at rest. Vzz is the tensor's principal value of largest size. A coupling is the size of eQVzz/h, for the isotope's tabulated quadrupole moment Q (Stone, IAEA, INDC(NDS)-0833, 2021). A site's number counts its element's sites in the structure's order.", "Spin–orbit coupling is left out, which can move the gradients at and beside Sn. In our tests it moved some heavy elements' by next to nothing, and Bi's in Bi₂Se₃ by over half.", "The remaining notes are on the crystal's structure and ground state.", "The gap of a halide in r²SCAN+rVV10 is typically 25 to 35% too narrow, by our tests."], "caution": "Some of these results are doubtful; see the notes after them.", "values": {"sites": {"Cs": {"Vzz_1e21_V_per_m2": -2.88, "asymmetry": 0.0, "isotope": "133Cs", "quadrupole_coupling_size_MHz": 0.239, "highest_NQR_line_MHz": 0.051}, "Sc": {"Vzz_1e21_V_per_m2": -0.26, "asymmetry": 0.01, "isotope": "45Sc", "quadrupole_coupling_size_MHz": 1.37, "highest_NQR_line_MHz": 0.295}, "Sn": {"Vzz_1e21_V_per_m2": -24.2, "asymmetry": 0.0}, "Cl1": {"Vzz_1e21_V_per_m2": 11.5, "asymmetry": 0.0, "Vzz_axis": "along c (towards a neighbouring Sn)", "isotope": "35Cl", "quadrupole_coupling_size_MHz": 22.8, "highest_NQR_line_MHz": 11.4}, "Cl2": {"Vzz_1e21_V_per_m2": -4.31, "asymmetry": 0.98, "isotope": "35Cl", "quadrupole_coupling_size_MHz": 8.51, "highest_NQR_line_MHz": 4.89}}}, "structure": {"cell": {"a": 6.796, "c": 8.781}, "sites": [["Cs", "1a", 0, 0, 0], ["Sc", "1b", 0, 0, 0.5], ["Sn", "2d", "1/3", "2/3", 0.3445], ["Cl", "2d", "1/3", "2/3", 0.0655], ["Cl", "6g", 0.0842, 0.3292, 0.6655]], "relaxed_in": "r²SCAN+rVV10", "starting_structure": "a calculated one from the Alexandria database"}, "ground_state": {"method": "r²SCAN+rVV10", "program": "dft", "energy_above_hull_meV_per_atom": 41, "magnetic_order": "none"}, "notes_on_the_results": {"notes": ["By Löwdin's projections, Cl1's p orbital along the axis of Vzz holds 1.65 electrons, and the two across it 1.89 each on average; Cl2's p orbital along the axis of Vzz holds 1.86 electrons, and the two across it 1.79 each on average. These counts move charge from anions to cations, so they compare only between sites with like neighbours, and to about 0.03 electron. In our tests such counts followed large changes of a gradient, but not always those of about 10%.", "Where the asymmetry is near 1, Vzz's sign and axis say little.", "The remaining notes are on the crystal's structure and ground state.", "The crystal's relaxation began in space group P-1 with 12 atoms in the primitive cell, and ended within 0.03 Å of the higher symmetry of space group P-3."]}, "run_times": {"this_property": ["r²SCAN+rVV10 single point with electric field gradients (12 atoms, 144 k-points): 15 s on 16 vCPUs (Intel Xeon).", "r²SCAN+rVV10 single point (12 atoms, 144 k-points): 30 s on 16 vCPUs (Intel Xeon).", "Together these used 12 vCPU-minutes."]}}